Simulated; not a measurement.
{"formula": "Bi2Ti4O11", "space_group": "C2/m", "property": "band gap under pressure", "method": {"name": "r²SCAN, from cells of slightly less and more volume with the shape and atoms relaxed, at 0 K", "program": "dft", "known_error": "In our tests of r²SCAN on nine mostly stiff crystals without moments, the gap's dE/d ln V was on average 1.0 eV from the measured one and its dE/dP 7 meV per GPa, though a soft crystal's error per GPa can be many times that."}, "notes": ["The slopes leave out spin–orbit coupling, which can change them."], "caution": "Some of these results are doubtful; see the notes after them.", "structure": {"cell": {"a": 14.723, "b": 3.777, "c": 10.164, "beta": 132.79}, "sites": [["Bi", "4i", 0.3898, 0, 0.1404], ["Ti", "4i", 0.1191, 0, 0.5331], ["Ti", "4i", 0.1618, 0, 0.2183], ["O", "2a", 0, 0, 0], ["O", "4i", 0.0633, 0, 0.6683], ["O", "4i", 0.1255, 0, 0.3551], ["O", "4i", 0.2094, 0, 0.0501], ["O", "4i", 0.2994, 0, 0.7601], ["O", "4i", 0.3547, 0, 0.4291]], "relaxed_in": "r²SCAN", "starting_structure": "a calculated one from the Materials Project"}, "values": {"gap_slope_with_pressure_meV_per_GPa": 4.7, "gap_slope_with_log_volume_eV": -0.66, "least_direct_gap_slope_with_log_volume_eV": -0.69, "hydrostatic_bulk_modulus_GPa": 140}, "ground_state": {"method": "r²SCAN", "program": "dft", "energy_above_hull_meV_per_atom": 0, "band_gap_eV": 2.5, "band_gap_with_spin_orbit_eV": 2.5, "magnetic_order": "none"}, "notes_on_the_results": {"notes": ["With 2% less and more volume (steps of 0.02 in ln V), and the shape and atoms relaxed, the pressure changes by +2.93 and −2.68 GPa, which is a bulk modulus of 140 GPa. Each 1% of volume changes a by 0.45%, b by 0.11% and c by 0.46%, and the angles too.", "The r²SCAN gap changes by +15 meV when squeezed and by −11 meV when stretched, so dE/d ln V is −0.66 eV and dE/dP is 4.7 meV per GPa.", "The least direct gap changes by +15 meV when squeezed and by −13 meV when stretched, so its dE/d ln V is −0.69 eV and its dE/dP is 4.9 meV per GPa.", "Its elastic constants didn't settle whether the structure is mechanically stable, and these results are for it with its symmetry kept.", "A slope of under 1 eV in the volume is within the method's error, so even its sign is unsure.", "The remaining notes are on the crystal's structure and ground state.", "Without spin–orbit coupling, a wide gap in r²SCAN of an oxide of Bi is typically within about 10% of the measured edge of absorption."]}, "run_times": {"this_property": ["r²SCAN relaxation in a fixed cell, 9 runs (17 atoms, 192 k-points): from 16 s (3 steps) to 2.5 min (10 steps) on 16 vCPUs, summing to 10 min.", "r²SCAN single point with band energies, 2 runs (17 atoms, 48 k-points, bands at 34 k-points): 43 to 44 s each on 4 vCPUs (Intel Xeon).", "r²SCAN single point with band energies (17 atoms, 48 k-points, bands at 59 k-points): 4 s on 16 vCPUs (AMD EPYC).", "Together these used 2.8 vCPU-hours."]}}